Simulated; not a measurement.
{"formula": "Ta2O5", "space_group": "C2/c", "property": "core-level shift in X-ray photoemission", "of": {"line": "O 1s", "reference": "IrO₂, in space group 136"}, "method": {"name": "r²SCAN without spin–orbit coupling, with a core electron taken out of one atom in a supercell of 84 atoms, and the valence electrons relaxed (ΔSCF). Our own script subtracts the reference crystal's result", "program": "VASP 6.6.1, with our DFT code and pydefect 0.10.1 for a charged supercell's images", "known_error": "In our tests on 16 lines of oxides with a gap, 11 shifts were 0.4 to 1.5 eV above the measured ones, by 1.1 on average, and the others, which were Ti's and those of the narrow-gap Bi₂O₂Se, were up to 0.8 below them."}, "notes": ["The hole leaves the supercell charged. The screening part includes a correction of +0.40 eV for its periodic images, with the electrons' permittivity of 4.8 to 5.7 that our DFT code gives in r²SCAN.", "Counted from the valence band's top, as the known error's measurements of such crystals are too, a shift tells as much of that top as of the atom's charge. Counted from the Fermi level, as most spectra are, the line would lie higher by up to that top's real distance from the conduction band. The top is r²SCAN's, whose error differs between kinds of state, so a small shift between two crystals with unlike tops may be the functional's.", "The sites of O are numbered as the structure lists them, and a value without a site is the mean over its atoms.", "A positive shift is a higher binding energy than the reference's. The initial-state part is from the level's depth in the ground state, and the screening part is positive where the hole is screened less well than in the reference. Satellites, vibrations and surfaces are left out.", "The level's depth is from the crystal's own cell, and the screening part from two runs of the supercell with the same settings, with the hole and without. There the hole's atom is a species of its own, and the others may have softer PAW files.", "The reference was calculated at its measured structure.", "The remaining notes are on the crystal's structure and ground state.", "In a wide-gap oxide of Ti, V, Nb, Ta, Mo or W, the gap in r²SCAN is typically 0 to 15% below the measured edge of absorption, by our tests."], "values": {"binding_energy_from_the_valence_band_top_eV": 528.01, "binding_energy_shift_eV": -1.99, "initial_state_part_eV": -3.4, "screening_part_eV": 1.41, "binding_energy_from_the_valence_band_top_by_site_eV": {"O1": 528.12, "O2": 527.87, "O3": 528.1}, "binding_energy_shift_by_site_eV": {"O1": -1.88, "O2": -2.13, "O3": -1.9}, "initial_state_part_by_site_eV": {"O1": -3.26, "O2": -3.5, "O3": -3.36}, "screening_part_by_site_eV": {"O1": 1.38, "O2": 1.37, "O3": 1.46}, "counted_from": "the valence band's top", "reference_counted_from": "the Fermi level"}, "structure": {"cell": {"a": 12.82, "b": 4.867, "c": 5.534, "beta": 103.83}, "sites": [["Ta", "8f", 0.1403, 0.2463, 0.2653], ["O", "4e", 0, 0.1032, 0.25], ["O", "8f", 0.1103, 0.4452, 0.975], ["O", "8f", 0.2049, 0.0707, 0.6276]], "relaxed_in": "r²SCAN", "starting_structure": "a calculated one from the Open Quantum Materials Database"}, "ground_state": {"method": "r²SCAN", "program": "our DFT code", "energy_above_hull_meV_per_atom": 0, "magnetic_order": "none"}, "run_times": {"this_property": ["Our DFT code, r²SCAN DFPT permittivity and Born charges with their ground state (14 atoms, 60 k-points, 60-point k-mesh for the density and further k-points of its own for the field's response): 10 s on 16 vCPUs (AMD EPYC).", "pydefect, image-charge correction: 1 s on 4 vCPUs (AMD EPYC).", "Its runs, timed or not, include those on its reference."]}}